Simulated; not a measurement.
{"formula": "V5Si", "space_group": "Cmmm", "property": "electric field gradients and quadrupole couplings", "method": {"name": "r²SCAN", "program": "dft", "known_error": "In our tests on 74 crystals, none a known magnet or with a U, 83 quadrupole couplings lay typically 10% from the measured ones, but small ones can be far off, and in four salts with nearly degenerate d orbitals Fe's Mössbauer splittings were mostly 1.6 to 3 times too large."}, "notes": ["The gradients are for atoms at rest. Vzz is the tensor's principal value of largest size. A coupling is the size of eQVzz/h, for the isotope's tabulated quadrupole moment Q (Stone, IAEA, INDC(NDS)-0833, 2021). A site's number counts its element's sites in the structure's order.", "The gradients are those of the magnetic state, whose order, uneven filling of the orbitals or slight distortion can give a site a gradient or an asymmetry that the structure's symmetry forbids. Where it makes a site's atoms differ, the largest is given. An NQR line leaves out the hyperfine field of that order, which would split it."], "caution": "Some of these results are doubtful; see the notes after them.", "structure": {"cell": {"a": 4.076, "b": 12.319, "c": 3.12}, "sites": [["V", "2a", 0, 0, 0], ["V", "4i", 0, 0.3305, 0], ["V", "4j", 0, 0.1595, 0.5], ["Si", "2c", 0.5, 0, 0.5]], "relaxed_in": "r²SCAN", "starting_structure": "a calculated one from the Alexandria database"}, "values": {"sites": {"V1": {"Vzz_1e21_V_per_m2": -3.97, "asymmetry": 0.39, "Vzz_axis": "along b", "isotope": "51V", "quadrupole_coupling_size_MHz": 4.99, "highest_NQR_line_MHz": 1.05}, "V2": {"Vzz_1e21_V_per_m2": -2.97, "asymmetry": 0.02, "Vzz_axis": "along a", "isotope": "51V", "quadrupole_coupling_size_MHz": 3.73, "highest_NQR_line_MHz": 0.8}, "V3": {"Vzz_1e21_V_per_m2": -1.25, "asymmetry": 0.57, "Vzz_axis": "along c", "isotope": "51V", "quadrupole_coupling_size_MHz": 1.57, "highest_NQR_line_MHz": 0.325}, "Si": {"Vzz_1e21_V_per_m2": 2.08, "asymmetry": 0.33}}}, "ground_state": {"method": "r²SCAN", "program": "dft", "energy_above_hull_meV_per_atom": 69, "magnetic_order": "antiferromagnetic", "kind_of_order_is_decided_in_this_method": false}, "notes_on_the_results": {"notes": ["By Löwdin's projections, V1's d orbitals hold 4.09 electrons, and dxy + dx²−y² − (dxz + dyz)/2 − dz² is −0.22, with z along the axis of Vzz; V2's d orbitals hold 4.00 electrons, and dxy + dx²−y² − (dxz + dyz)/2 − dz² is −0.14, with z along the axis of Vzz; V3's d orbitals hold 4.05 electrons, and dxy + dx²−y² − (dxz + dyz)/2 − dz² is −0.06, with z along the axis of Vzz. These counts move charge from anions to cations, so they compare only between sites with like neighbours, and to about 0.03 electron. A positive imbalance makes Vzz more positive, but uneven p orbitals, which aren't counted, often outweigh it.", "At Si, a coarser mesh of k-points may change the gradient by up to a quarter, or by 0.04 × 10²¹ V/m² where it is small.", "The remaining notes are on the crystal's structure and ground state.", "The magnetic order is undecided, since the lowest states are too close to rank with confidence. Only some starts reach its moments, and DFT often gives such a metal moments that the real one lacks, so this one's may not be real."]}, "run_times": {"this_property": ["r²SCAN single point with electric field gradients, 2 runs (12 atoms, spin-polarised): 18 s (540 k-points) and 42 s (1,280 k-points) on 16 vCPUs (AMD EPYC).", "r²SCAN single point (12 atoms, 540 k-points, spin-polarised): 21 s on 16 vCPUs (AMD EPYC).", "Together these used 22 vCPU-minutes."]}}